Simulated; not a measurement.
{"formula": "Sc5Zr5Sn6", "space_group": "Amm2", "property": "relaxed structure and formation energy", "method": {"name": "r²SCAN", "program": "dft", "known_error": "On alloys and other crystals with few anions or none in our tests, it missed measured formation enthalpies by 0.05 eV per atom and volumes by 1.5% on average. Its competing phases and elements may have used any of our builds. Put on one zero, their energies agreed within 0.13 meV per atom in nine of ten, but about one magnetic run in fifty ended in another state."}, "notes": ["A learned potential took the relaxation's first steps, and DFT finished it. No distortion of lower symmetry was looked for, except any that an order of spins or orbitals brings, so the crystal may be unstable against one.", "The values with spin–orbit coupling rest on a further run, with no atom moved. All the others leave it out.", "The hull is built from a list of measured and predicted phases of these elements, in the same method. Most of those were relaxed by a learned potential and then loosely by DFT, which in a few left the potential's cell as it was.", "In our tests the cohesive energies of 22 transition metals missed by 0.4 eV per atom on average, and a compound carries its elements' errors in proportion.", "The states at the Fermi level are averaged over about 0.1 eV.", "A label such as Sc1 counts that element's sites, in the structure's order.", "The formation energy is relative to hcp Sc (ferromagnetic in r²SCAN, unlike the real metal; the moments lower that metal by about 40 meV per Sc atom), ω-Zr (lower in r²SCAN than its usual form) and grey Sn.", "Our list of phases has no other structure of this formula, so none was compared.", "r²SCAN puts grey tin, the reference for Sn, about 0.1 eV per atom too far below white tin, the metal (against the real difference in Mehl et al., arXiv:2010.07168). So a metal's formation energy can be about 0.1 eV too high for each Sn atom, as our fit to measured intermetallics also finds, with a wide scatter. That changes its energy above the hull only where elemental Sn is a competing phase."], "structure": {"cell": {"a": 5.9, "b": 14.579, "c": 8.463}, "sites": [["Sc", "2a", 0, 0, 0], ["Sc", "8f", 0.2507, 0.1675, 0.2583], ["Zr", "2b", 0.5, 0, 0.5155], ["Zr", "4d", 0, 0.1206, 0.6345], ["Zr", "4e", 0.5, 0.1205, 0.8763], ["Sn", "2a", 0, 0, 0.3617], ["Sn", "2b", 0.5, 0, 0.1496], ["Sn", "4d", 0, 0.1952, 0.9545], ["Sn", "4e", 0.5, 0.1968, 0.5603]], "relaxed_in": "r²SCAN", "before_relaxation": {"source": "a calculated one from the Alexandria database", "space_group": "Amm2", "cell": {"a": 5.893, "b": 14.61, "c": 8.494}, "sites": [["Sc", "2a", 0, 0, 0], ["Sc", "8f", 0.2508, 0.1675, 0.2591], ["Zr", "2b", 0.5, 0, 0.5172], ["Zr", "4d", 0, 0.1197, 0.6364], ["Zr", "4e", 0.5, 0.1198, 0.876], ["Sn", "2a", 0, 0, 0.3621], ["Sn", "2b", 0.5, 0, 0.151], ["Sn", "4d", 0, 0.1957, 0.9559], ["Sn", "4e", 0.5, 0.1972, 0.5606]]}}, "values": {"formation_energy_eV_per_atom": -0.673, "energy_above_hull_meV_per_atom": 20, "cohesive_energy_eV_per_atom": 4.93, "band_gap_eV": 0.0, "states_at_fermi_level_per_eV_per_atom": 0.46, "unenhanced_sommerfeld_coefficient_mJ_per_K2_per_mol_of_atoms": 1.08, "density_g_per_cm3": 6.36, "volume_Å3_per_atom": 22.75, "magnetic_order": "none", "formation_energy_with_spin_orbit_eV_per_atom": -0.674, "band_gap_with_spin_orbit_eV": 0.0, "states_at_fermi_level_with_spin_orbit_per_eV_per_atom": 0.46, "dimensions_of_bonding": 3, "is_polar": true, "nearest_neighbours_Å": {"Sc–Sn": 2.87, "Zr–Sn": 2.89, "Sc–Sc": 2.94}, "neighbours": {"Sc1": "5 Sn (2 at 2.87, 1 at 3.06 and 2 at 3.21 Å), 6 Zr (2 at 3.56 and 4 at 3.59 Å) and 4 Sc at 3.60 Å", "Sc2": "3 Sc (1 at 2.94, 1 at 2.96 and 1 at 3.60 Å), 6 Sn (2 at 2.98, 3 at 2.99 and 1 at 3.00 Å) and 5 Zr at 3.57 to 3.62 Å", "Zr1": "5 Sn (2 at 2.89, 1 at 3.10 and 2 at 3.22 Å), 6 Zr (2 at 3.52 and 4 at 3.58 Å) and 4 Sc at 3.59 Å", "Zr2": "5 Sn at 2.90 to 3.21 Å, 5 Zr (1 at 3.52, 2 at 3.58 and 2 at 3.59 Å) and 5 Sc (1 at 3.56 and 4 at 3.58 Å)", "Zr3": "5 Sn (2 at 2.90, 1 at 3.08 and 2 at 3.21 Å), 4 Zr (1 at 3.51, 1 at 3.52 and 2 at 3.59 Å) and 6 Sc (2 at 3.57, 2 at 3.59 and 2 at 3.62 Å)", "Sn1": "4 Zr (2 at 2.90 and 2 at 3.22 Å), 5 Sc (4 at 2.99 and 1 at 3.06 Å) and 2 Sn at 3.45 Å", "Sn2": "3 Zr (2 at 2.90 and 1 at 3.10 Å), 6 Sc (4 at 3.00 and 2 at 3.21 Å) and 2 Sn at 3.45 Å", "Sn3": "5 Sc (1 at 2.87 and 4 at 2.99 Å), 4 Zr (1 at 2.92, 1 at 3.09 and 2 at 3.21 Å) and 2 Sn at 3.46 Å", "Sn4": "5 Zr at 2.89 to 3.21 Å, 4 Sc at 2.98 Å and 2 Sn at 3.46 Å"}, "lowest_mixture_of_other_formulas": [{"formula": "Sc5Sn3", "space_group": "P6_3/mcm", "share_of_atoms": 0.5, "formation_energy_eV_per_atom": -0.753, "structure_is_from": "the Materials Project"}, {"formula": "Zr5Sn3", "space_group": "P6_3/mcm", "share_of_atoms": 0.5, "formation_energy_eV_per_atom": -0.633, "structure_is_from": "the Materials Project"}], "energy_above_that_mixture_meV_per_atom": 20}, "notes_on_the_results": {"notes": ["No lower state came from starting with parallel or opposed spins. The first, coarse run had moments, which died in the relaxation."]}, "run_times": {"relaxation_and_ground_state": ["The learned potential PET-MAD, first guess at the structure, which DFT may not use (16 atoms): 12 s on 4 vCPUs (AMD EPYC).", "r²SCAN single point, 3 runs (16 atoms): from 16 s (96 k-points, light settings) to 29 s (24 k-points, spin-polarised) on 4 vCPUs (AMD EPYC), summing to 63 s.", "r²SCAN single point, 9 runs: from 20 s (16 atoms, 96 k-points, spin-polarised, light settings) to 32 s (32 atoms, 45 k-points, spin-polarised, light settings) on 16 vCPUs (AMD EPYC), summing to 3.7 min.", "r²SCAN relaxation, 2 runs (16 atoms, 120 k-points, spin-polarised, 5 steps): 59 to 70 s each on 16 vCPUs (AMD EPYC).", "r²SCAN single point with band energies (16 atoms, 120 k-points, bands at 118 k-points): 34 s on 16 vCPUs (AMD EPYC).", "r²SCAN single point with density of states (16 atoms, 60 k-points, 480-point k-mesh for the density of states): 26 s on 16 vCPUs (AMD EPYC).", "r²SCAN+SOC single point with density of states (16 atoms, 60 k-points, 480-point k-mesh for the density of states): 81 s on 16 vCPUs (AMD EPYC).", "Together these used 2.3 vCPU-hours."]}}